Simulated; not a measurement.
{"formula": "La2Au3Al4Si", "space_group": "P-4m2", "property": "electric field gradients and quadrupole couplings", "method": {"name": "r²SCAN", "program": "dft", "known_error": "These runs use's own PAW data, which differ from the ground state's."}, "notes": ["The gradients are for atoms at rest. Vzz is the tensor's principal value of largest size. A coupling is the size of eQVzz/h, for the isotope's tabulated quadrupole moment Q (Stone, IAEA, INDC(NDS)-0833, 2021). A site's number counts its element's sites in the structure's order.", "Spin–orbit coupling is left out, which can move the gradients at and beside Au. In our tests it moved some heavy elements' by next to nothing, and Bi's in Bi₂Se₃ by over half."], "caution": "Some of these results are doubtful; see the notes after them.", "values": {"sites": {"La": {"Vzz_1e21_V_per_m2": -5.9, "asymmetry": 0.97, "isotope": "139La", "quadrupole_coupling_size_MHz": 29.4, "highest_NQR_line_MHz": 5.66}, "Au1": {"Vzz_1e21_V_per_m2": -27.2, "asymmetry": 0.0, "Vzz_axis": "along c", "isotope": "197Au", "quadrupole_coupling_size_MHz": 359, "highest_NQR_line_MHz": 180}, "Au2": {"Vzz_1e21_V_per_m2": 4.16, "asymmetry": 0.9, "Vzz_axis": "along c (towards a neighbouring Al)", "isotope": "197Au", "quadrupole_coupling_size_MHz": 55.1, "highest_NQR_line_MHz": 31.0}, "Al1": {"Vzz_1e21_V_per_m2": -0.97, "asymmetry": 0.0, "isotope": "27Al", "quadrupole_coupling_size_MHz": 3.44, "highest_NQR_line_MHz": 1.03}, "Al2": {"Vzz_1e21_V_per_m2": -0.87, "asymmetry": 0.0, "isotope": "27Al", "quadrupole_coupling_size_MHz": 3.09, "highest_NQR_line_MHz": 0.926}, "Al3": {"Vzz_1e21_V_per_m2": 1.35, "asymmetry": 0.01, "isotope": "27Al", "quadrupole_coupling_size_MHz": 4.79, "highest_NQR_line_MHz": 1.44}, "Si": {"Vzz_1e21_V_per_m2": -4.89, "asymmetry": 0.0}}}, "structure": {"cell": {"a": 4.427, "c": 10.438}, "sites": [["La", "2g", 0, 0.5, 0.2454], ["Au", "1a", 0, 0, 0], ["Au", "2g", 0, 0.5, 0.6298], ["Al", "1c", 0.5, 0.5, 0.5], ["Al", "1d", 0, 0, 0.5], ["Al", "2g", 0, 0.5, 0.8702], ["Si", "1b", 0.5, 0.5, 0]], "relaxed_in": "r²SCAN", "starting_structure": "a calculated one from the Alexandria database"}, "ground_state": {"method": "r²SCAN", "program": "dft", "energy_above_hull_meV_per_atom": 28, "magnetic_order": "none"}, "notes_on_the_results": {"notes": ["At Au2, a coarser mesh of k-points changes the gradient by 6%.", "By Löwdin's projections in the DFT code, Au1's d orbitals hold 9.55 electrons, and dxy + dx²−y² − (dxz + dyz)/2 − dz² is +0.01, with z along the axis of Vzz; Au2's d orbitals hold 9.52 electrons, and dxy + dx²−y² − (dxz + dyz)/2 − dz² is 0.00, with z along the axis of Vzz. These counts move charge from anions to cations, so they compare only between sites with like neighbours, and to about 0.03 electron. A positive imbalance makes Vzz more positive, but uneven p orbitals, which aren't counted, often outweigh it.", "The gradient at Au1 and Au2 is less sure than the known error says. Those of linear gold(I) were 11 to 38% too small, and those of square-planar gold(III) up to 1.9 mm/s off, most of all where the measured one is near zero.", "At La, Al1, Al2, Al3 and Si, a coarser mesh of k-points may change the gradient by up to a quarter, or by 0.04 × 10²¹ V/m² where it is small.", "Where the asymmetry is near 1, Vzz's sign and axis say little."]}, "run_times": {"this_property": ["r²SCAN single point with electric field gradients (10 atoms, 1,960 k-points): 4.5 min on 4 vCPUs (Intel Xeon).", "r²SCAN single point with electric field gradients on a coarser k-mesh as a check (10 atoms, 968 k-points): 40 s on 4 vCPUs (Intel Xeon).", "r²SCAN single point (10 atoms, 432 k-points): 28 s on 4 vCPUs (AMD EPYC).", "Together these used 23 vCPU-minutes."]}}